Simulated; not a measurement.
{"formula": "Cs2TcI5Br", "space_group": "I4mm", "property": "band gap", "method": {"name": "HSE06, without phonons or spin–orbit coupling", "program": "dft", "known_error": "In our one test on a magnet of a 4d or 5d metal HSE06's gap was about 2 eV wider than the measured one, and in 44 magnetic insulators of 3d metals it missed by 0.7 eV on average."}, "notes": ["Whether the gap is direct is judged in the zone of the magnetic cell, which is twice as large as the crystal's primitive cell and folds its bands.", "Spin–orbit coupling, which is left out, may change this gap.", "The remaining notes are on the crystal's structure and ground state.", "r²SCAN+rVV10 can choose the wrong magnetic order, or give one to a crystal that really has none."], "structure": {"cell": {"a": 7.991, "c": 11.266}, "sites": [["Cs", "4b", 0, 0.5, 0], ["Tc", "2a", 0, 0, 0.248], ["I", "2a", 0, 0, 0.4904], ["I", "8c", 0.2429, 0.2429, 0.2497], ["Br", "2a", 0, 0, 0.0226]], "relaxed_in": "r²SCAN+rVV10", "starting_structure": "a calculated one from the Alexandria database"}, "values": {"band_gap_eV": 1.85, "gap_type": "direct", "least_direct_gap_eV": 1.85, "band_gap_with_spin_orbit_eV": null}, "ground_state": {"method": "r²SCAN+rVV10", "program": "dft", "energy_above_hull_meV_per_atom": 6, "band_gap_eV": 1.14, "band_gap_with_spin_orbit_eV": 1.0, "magnetic_order": "antiferromagnetic"}, "notes_on_the_results": {"notes": ["HSE06 with spin–orbit coupling isn't set up here for magnets. The change that the coupling makes in r²SCAN+rVV10 would leave a gap of 1.71 eV, but what it does to this partly filled shell there needn't hold in HSE06."]}, "run_times": {"this_property": ["HSE06 single point with band energies (18 atoms, 16 k-points, bands at 3 k-points, spin-polarised): 95 s on 32 vCPUs (Intel Xeon)."]}}